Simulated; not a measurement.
{"formula": "Mn2Ni3As", "space_group": "R-3m", "property": "relaxed structure and formation energy", "method": {"name": "r²SCAN", "program": "dft", "known_error": "On magnetic metals in our tests, it missed measured formation enthalpies by 0.08 eV per atom and volumes by 2% on average. Its competing phases and elements may have used any of our builds. Put on one zero, their energies agreed within 0.13 meV per atom in nine of ten, but about one magnetic run in fifty ended in another state."}, "notes": ["A learned potential took the relaxation's first steps, and DFT finished it. No distortion of lower symmetry was looked for, except any that an order of spins or orbitals brings, so the crystal may be unstable against one.", "The hull is built from a list of measured and predicted phases of these elements, in the same method. Most of those were relaxed by a learned potential and then loosely by DFT, which in a few left the potential's cell as it was.", "In our tests the cohesive energies of 22 transition metals missed by 0.4 eV per atom on average, and a compound carries its elements' errors in proportion.", "The states at the Fermi level are averaged over about 0.1 eV.", "Our list of phases has no other structure of this formula, so none was compared.", "r²SCAN can give a metal moments that are too large, or that the real one lacks, and can choose the wrong order.", "r²SCAN's large moments on Mn made several metals' volumes over 5% too large in our tests."], "caution": "Some of these results are doubtful; see the notes after them.", "values": {"formation_energy_eV_per_atom": -0.309, "energy_above_hull_meV_per_atom": 15, "cohesive_energy_eV_per_atom": 4.19, "band_gap_eV": 0.0, "states_at_fermi_level_per_eV_per_atom": 0.33, "unenhanced_sommerfeld_coefficient_mJ_per_K2_per_mol_of_atoms": 0.78, "density_g_per_cm3": 7.9, "volume_Å3_per_atom": 12.65, "magnetic_order": "ferromagnetic", "kind_of_order_is_decided_in_this_method": false, "net_moment_μB_per_formula_unit": 9.2, "dimensions_of_bonding": 3, "is_polar": false, "nearest_neighbours_Å": {"Ni–As": 2.32, "Mn–Ni": 2.71}, "neighbours": {"Mn": "9 Ni (3 at 2.71 and 6 at 2.80 Å), 4 Mn (1 at 2.74 and 3 at 2.97 Å) and 3 As at 2.85 Å", "Ni": "2 As at 2.32 Å, 4 Ni at 2.44 Å and 6 Mn (2 at 2.71 and 4 at 2.80 Å)", "As": "6 Ni at 2.32 Å and 6 Mn at 2.85 Å"}, "lowest_mixture_of_other_formulas": [{"formula": "MnNiAs", "space_group": "F-43m", "share_of_atoms": 0.5, "formation_energy_eV_per_atom": -0.415, "structure_is_by_analogy": true}, {"formula": "MnNi3", "space_group": "Pm-3m", "share_of_atoms": 0.333, "formation_energy_eV_per_atom": -0.203, "structure_is_from": "the Materials Project"}, {"formula": "MnNi", "space_group": "Pm-3m", "share_of_atoms": 0.167, "formation_energy_eV_per_atom": -0.292, "structure_is_from": "the Materials Project"}], "energy_above_that_mixture_meV_per_atom": 15}, "structure": {"cell": {"a": 4.872, "c": 11.074}, "sites": [["Mn", "6c", 0, 0, 0.3762], ["Ni", "9d", 0.5, 0, 0.5], ["As", "3a", 0, 0, 0]], "relaxed_in": "r²SCAN", "before_relaxation": {"source": "a calculated one from the Alexandria database", "space_group": "R-3m", "cell": {"a": 4.87, "c": 11.233}, "sites": [["Mn", "6c", 0, 0, 0.3761], ["Ni", "9d", 0.5, 0, 0.5], ["As", "3a", 0, 0, 0]]}}, "notes_on_the_results": {"notes": ["Through its 3 As, Mn shares edges with 3 Mn, and corners with 9 Mn (Mn–As–Mn 117 to 180°). That count leaves out Ni.", "The formation energy is relative to antiferromagnetic δ-Mn (lower in r²SCAN than its usual form), ferromagnetic fcc Ni and black As (not its usual form).", "The magnetic order is undecided, since the lowest states are too close to rank with confidence."]}, "run_times": {"relaxation_and_ground_state": ["The learned potential PET-OMat, first guess at the structure, which DFT may not use (6 atoms): 10 s on 4 vCPUs (AMD EPYC).", "r²SCAN single point, 10 runs (spin-polarised): from 6 s (6 atoms, 5×5×5 k-mesh) to 32 s (6 atoms, 11×11×11 k-mesh) on 4 vCPUs, summing to 2.5 min.", "r²SCAN single point, 5 runs (spin-polarised, light settings): from 12 s (12 atoms, 392 k-points) to 31 s (24 atoms, 160 k-points) on 16 vCPUs, summing to 90 s.", "r²SCAN relaxation, 3 runs (6 atoms, spin-polarised): from 9 s (8×8×8 k-mesh, 5 steps) to 16 s (11×11×11 k-mesh, 4 steps) on 16 vCPUs (AMD EPYC), summing to 38 s.", "r²SCAN single point with band energies (6 atoms, 11×11×11 k-mesh, bands at 288 k-points, spin-polarised): 15 s on 16 vCPUs (AMD EPYC).", "Together these used 49 vCPU-minutes."]}}